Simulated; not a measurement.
{"formula": "CaCl2", "space_group": "Pbca", "property": "Bader charges", "method": {"name": "r²SCAN, with Bader's analysis of the density", "program": "our DFT code", "known_error": "In our tests on over 100 crystals, our DFT code's and VASP's mean charges of an element differed by 0.01 e in the median, and by about 0.3 e at most, in perchlorates, where our DFT code's match a calculation with all the electrons."}, "notes": ["A Bader charge is not an oxidation state: in a salt it's usually smaller, and in an alloy it also counts how the atoms share the space.", "Our own script averages the atoms' charges, and gives any maximum of the density on a bond between two like atoms of a non-metal or metalloid to those atoms.", "The remaining notes are on the crystal's structure and ground state.", "The gap of a halide in r²SCAN is typically 25 to 35% too narrow, by our tests."], "values": {"mean_charges_e": {"Ca": 1.63, "Cl": -0.81}, "mean_basin_volumes_Å3": {"Ca": 13.4, "Cl": 30.9}}, "structure": {"cell": {"a": 6.672, "b": 13.074, "c": 6.894}, "sites": [["Ca", "8c", 0.2291, 0.1127, 0.0442], ["Cl", "8c", 0.0008, 0.0286, 0.7371], ["Cl", "8c", 0.1468, 0.7067, 0.3826]], "relaxed_in": "r²SCAN", "starting_structure": "a calculated one from the Materials Cloud three-dimensional crystals database, as copied in the data set Massive Atomic Diversity"}, "ground_state": {"method": "r²SCAN", "program": "our DFT code", "energy_above_hull_meV_per_atom": 6, "magnetic_order": "none"}, "notes_on_the_results": {"notes": ["The remaining notes are on the crystal's structure and ground state.", "The crystal lies 6 meV per atom above another structure of this formula, one from the Materials Project in space group Pbcn."]}, "run_times": {"this_property": ["Our DFT code, r²SCAN single point with Bader charges (24 atoms, 64 k-points): 15 s on 16 vCPUs (AMD EPYC)."]}}